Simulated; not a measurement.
{"formula": "Y2CoSe", "space_group": "Cmcm", "property": "relaxed structure and formation energy", "method": {"name": "r²SCAN", "program": "dft", "known_error": "On magnetic metals in our tests, it missed measured formation enthalpies by 0.08 eV per atom and volumes by 2% on average. Its competing phases and elements may have used one too. Put on one zero, their energies agreed within 0.13 meV per atom in nine of ten, but about one magnetic run in fifty ended in another state."}, "notes": ["A learned potential took the relaxation's first steps, and DFT finished it. No distortion of lower symmetry was looked for, except any that an order of spins or orbitals brings, so the crystal may be unstable against one.", "The hull is built from a list of measured and predicted phases of these elements, in the same method. Most of those were relaxed by a learned potential and then loosely by DFT, which in a few left the potential's cell as it was.", "In our tests the cohesive energies of 22 transition metals missed by 0.4 eV per atom on average, and a compound carries its elements' errors in proportion.", "The states at the Fermi level are averaged over about 0.1 eV.", "A label such as Y1 counts that element's sites, in the structure's order.", "The formation energy is relative to hcp Y (ferromagnetic in r²SCAN, unlike the real metal; the moments lower that metal by about 40 meV per Y atom), ferromagnetic fcc Co (lower in r²SCAN than its usual form) and trigonal Se.", "Our list of phases has no other structure of this formula, so none was compared.", "r²SCAN can give a metal moments that are too large, or that the real one lacks, and can choose the wrong order."], "values": {"formation_energy_eV_per_atom": -1.067, "energy_above_hull_meV_per_atom": 28, "cohesive_energy_eV_per_atom": 4.94, "band_gap_eV": 0.0, "states_at_fermi_level_per_eV_per_atom": 0.39, "unenhanced_sommerfeld_coefficient_mJ_per_K2_per_mol_of_atoms": 0.92, "density_g_per_cm3": 5.75, "volume_Å3_per_atom": 22.81, "magnetic_order": "antiferromagnetic", "kind_of_order_is_decided_in_this_method": true, "net_moment_μB_per_formula_unit": 0.0, "dimensions_of_bonding": 3, "is_polar": false, "nearest_neighbours_Å": {"Co–Co": 2.27, "Y–Co": 2.86, "Y–Se": 2.86}, "neighbours": {"Y1": "6 Co (2 at 2.86 and 4 at 2.99 Å), 1 Se at 2.89 Å and 2 Y at 3.54 Å", "Y2": "5 Se (4 at 2.86 and 1 at 2.89 Å) and 1 Co at 3.49 Å [YSe₅ square pyramid]", "Co": "2 Co at 2.27 Å (122° apart) and 7 Y (2 at 2.86, 4 at 2.99 and 1 at 3.49 Å)", "Se": "6 Y (4 at 2.86 and 2 at 2.89 Å) [SeY₆ octahedron, angles 84 to 96°]"}, "lowest_mixture_of_other_formulas": [{"formula": "Y6CoSe5", "space_group": "C2/m", "share_of_atoms": 0.6, "formation_energy_eV_per_atom": -1.747, "structure_is_from": "Alexandria"}, {"formula": "YCo", "space_group": "R-3m", "share_of_atoms": 0.4, "formation_energy_eV_per_atom": -0.116, "structure_is_from": "the Materials Project"}], "energy_above_that_mixture_meV_per_atom": 28}, "structure": {"cell": {"a": 4.065, "b": 22.552, "c": 3.981}, "sites": [["Y", "4c", 0, 0.0648, 0.25], ["Y", "4c", 0, 0.321, 0.25], ["Co", "4c", 0, 0.4756, 0.25], ["Se", "4c", 0, 0.1929, 0.25]], "relaxed_in": "r²SCAN", "before_relaxation": {"source": "a calculated one from the Alexandria database", "space_group": "Cmcm", "cell": {"a": 4.074, "b": 22.327, "c": 3.983}, "sites": [["Y", "4c", 0, 0.0643, 0.25], ["Y", "4c", 0, 0.3253, 0.25], ["Co", "4c", 0, 0.4744, 0.25], ["Se", "4c", 0, 0.1939, 0.25]]}}, "notes_on_the_results": {"notes": ["Through its 1 Se, Y1 shares corners with 5 Y (Y–Se–Y 84 to 180°). Through its 5 Se, Y2 shares edges with 8 Y, and corners with 9 Y (Y–Se–Y 84 to 180°). That count leaves out Co.", "The relaxed crystal is itself among the listed phases, one from Alexandria."]}, "run_times": {"relaxation_and_ground_state": ["The learned potential PET-OMat, first guess at the structure, which DFT may not use (8 atoms): 9 s on 4 vCPUs (AMD EPYC).", "r²SCAN single point, 4 runs (8 atoms): from 13 s (240 k-points, light settings) to 46 s (240 k-points, spin-polarised, light settings) on 4 vCPUs (AMD EPYC), summing to 98 s.", "r²SCAN single point, 8 runs (spin-polarised): from 17 s (8 atoms, 528 k-points) to 49 s (16 atoms, 120 k-points, light settings) on 16 vCPUs (AMD EPYC), summing to 3.6 min.", "r²SCAN relaxation, 2 runs (spin-polarised): 18 s (8 atoms, 270 k-points, 6 steps) and 29 s (16 atoms, 100 k-points, 5 steps) on 16 vCPUs (AMD EPYC).", "r²SCAN single point (16 atoms, 120 k-points, spin-polarised, light settings): 29 s on 16 vCPUs (AMD EPYC).", "r²SCAN single point with band energies (16 atoms, 240 k-points, bands at 182 k-points, spin-polarised): 63 s on 16 vCPUs (AMD EPYC).", "Together these used 1.7 vCPU-hours."]}}